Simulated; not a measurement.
{"formula": "ZnS", "space_group": "F-43m", "property": "relaxed structure and ground state", "method": {"name": "AM05", "program": "VASP 6.6.1", "in_general": "The crystal is relaxed with density functional theory in VASP, a plane-wave PAW code, using AM05, a GGA functional, with spin. DFT starts from a learned potential's guess (PET-MAD or PET-OMat) where that lies near the starting structure, and from the starting structure too where the guess goes far. A few collinear magnetic orders are tried wherever a moment survives, and the relaxation keeps the starting symmetry unless such an order lowers it. All this is at 0 K, for perfectly ordered crystals, without zero-point energy, spin–orbit coupling, a Hubbard U or long-range dispersion forces. VASP gives the energies, forces and stresses, and our own optimiser moves the atoms and the cell, with the stress corrected for the finite cutoff."}, "values": {"volume_Å3_per_atom": 19.38, "density_g_per_cm3": 4.18, "band_gap_eV": 2.17, "least_direct_gap_eV": 2.17, "magnetic_order": "none"}, "structure": {"cell": {"a": 5.372}, "sites": [["Zn", "4a", 0, 0, 0], ["S", "4c", 0.25, 0.25, 0.25]], "relaxed_in": "AM05", "starting_structure": "a measured one from the Crystallography Open Database", "before_relaxation": {"space_group": "F-43m", "cell": {"a": 5.409}, "sites": [["Zn", "4a", 0, 0, 0], ["S", "4c", 0.25, 0.25, 0.25]]}}, "measured": ["Measured at an unlisted temperature: a = 5.409 Å (Skinner, American Mineralogist 46, 1399, 1961; COD 9000107). The relaxed volume is 2.0% smaller."], "notes_on_the_results": {"notes": ["Relaxed ZnS: space group F-43m, 2 atoms in the primitive cell, 19.38 Å³ per atom, 4.18 g/cm³", "Neighbours: Zn has 4 S at 2.33 Å [ZnS₄ tetrahedron]. S has 4 Zn at 2.33 Å. The shortest Zn–Zn distance is 3.80 Å.", "Elemental S couldn't be calculated in AM05, so there is no formation energy.", "Magnetism: no moments survive from a start with parallel spins.", "Band gap (AM05): 2.17 eV, direct, at Γ."]}, "run_times": {"this_calculation": ["VASP, AM05 single point, 2 runs (2 atoms): 6 s (5×5×5 k-mesh, spin-polarised, light settings) and 8 s (8×8×8 k-mesh) on 16 vCPUs (AMD EPYC).", "The learned potential PET-OMat, finite-difference Hessian to precondition DFT's relaxation (2 atoms): 7 s on 4 vCPUs (Intel Xeon).", "VASP, AM05 relaxation (2 atoms, 5×5×5 k-mesh, 3 steps): 15 s on 16 vCPUs (AMD EPYC).", "VASP, AM05 single point with band energies (2 atoms, 6×6×6 k-mesh, bands at 70 k-points): 16 s on 16 vCPUs (AMD EPYC).", "Together these used 12 vCPU-minutes."]}}